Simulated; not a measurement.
{"formula": "Pu(BF4)3", "space_group": "P6_3/m", "property": "magnetic ground state among collinear orders", "method": {"name": "r²SCAN", "program": "dft", "known_error": "On compounds of Ce, Yb and the actinides in our tests, it told rightly whether a magnet has a net moment or is an antiferromagnet in 29 of 41, and gave moments to 30 of 43 that have no magnetic order."}, "notes": ["The moments are spins alone, and a site's is that within a sphere whose radius is about 0.4 of its atom's shortest bond.", "The values with spin–orbit coupling rest on a further run, with no atom moved and the spins started along c. All the others leave it out. A small change in an actinide's spin doesn't show that the coupling matters little.", "A partly filled 5f shell has several states in r²SCAN, and a calculation can end in one that is up to 0.1 eV per atom above the lowest, with another gap and another ranking of the magnetic orders.", "The moments on plutonium are the spins alone, without the orbital moment, which opposes the spin and is usually as large or larger. The real moments on plutonium, and their order, may be quite different, or they may vanish. With five 5f electrons plutonium's real moment is about 1 μB at most, and with six it is zero, so a larger spin here doesn't mean a larger real moment.", "r²SCAN puts the filled 5f levels of plutonium too high and the empty ones too low, so the real gap may be much wider than r²SCAN's, as it was by 1.5 to 2 eV in our tests of three dioxides.", "With spin–orbit coupling a gap in r²SCAN is usually too narrow, so it needn't be nearer the real one than the gap without."], "caution": "Some of these results are doubtful; see the notes after them.", "values": {"magnetic_order": "ferromagnetic", "kind_of_order_is_decided_in_this_method": false, "net_moment_μB_per_formula_unit": 5.0, "magnetisation_T": 0.28, "site_moments_μB": {"Pu": 4.52}, "with_spin_orbit": {"sizes_of_spin_moments_μB": {"Pu": 4.37}, "net_spin_moment_μB_per_formula_unit": 4.85}, "without_it_on_the_same_k_points": {"sizes_of_spin_moments_μB": {"Pu": 4.52}, "net_spin_moment_μB_per_formula_unit": 5.0}, "list_of_orders_from_another_structure_or_filling": [{"order": "spins opposed in none of the Pu–Pu pairs at 5.85 Å, none at 5.94 Å, all at 5.97 Å and none at 5.98 Å", "energy_meV_per_magnetic_atom": 0.0}, {"order": "parallel spins", "energy_meV_per_magnetic_atom": 0}, {"order": "spins opposed in none of the Pu–Pu pairs at 5.85 Å, none at 5.94 Å, none at 5.97 Å and all at 5.98 Å", "energy_meV_per_magnetic_atom": 0.0}, {"order": "spins opposed in none of the Pu–Pu pairs at 5.85 Å, all at 5.94 Å, none at 5.97 Å and none at 5.98 Å", "energy_meV_per_magnetic_atom": 0.0}, {"order": "spins opposed in all of the Pu–Pu pairs at 5.85 Å, half at 5.94 Å, half at 5.97 Å and half at 5.98 Å", "energy_meV_per_magnetic_atom": 0.1}]}, "structure": {"cell": {"a": 9.002, "c": 5.85}, "sites": [["Pu", "2c", "1/3", "2/3", 0.25], ["B", "6h", 0.3843, 0.0932, 0.25], ["F", "6h", 0.0255, 0.4724, 0.25], ["F", "6h", 0.2138, 0.0135, 0.25], ["F", "12i", 0.2008, 0.7431, 0.5548]], "relaxed_in": "r²SCAN", "starting_structure": "a calculated one from the Alexandria database"}, "ground_state": {"method": "r²SCAN", "program": "dft", "energy_above_hull_meV_per_atom": 0}, "notes_on_the_results": {"notes": ["By their coarse meshes of k-points, the list's energies can be several meV off.", "The runs in the list of orders had another structure, spin state or filling of the orbitals than the ground state, so their energies don't measure the coupling of its spins.", "The lowest orders that were compared lie within 1 meV per magnetic atom of each other, so in this method the crystal would order only below about 10 K, if at all, unless other pairs of spins couple more strongly.", "The magnetic order is undecided, since the lowest states are too close to rank with confidence. One of them has opposed spins and no net moment, and the values are for another.", "This is the lowest state found from 13 collinear starts. The list's distances and energies, per Pu, are from rougher runs with fewer k-points, on one structure close to the final one. With the two compared states relaxed and with the full k-points, the best other state (spins opposed in none of the pairs at 5.85 Å, all at 5.94 Å, none at 5.97 Å and none at 5.98 Å) lies 0.1 meV per Pu higher. The list leaves out further states, from +0.1 up.", "Parallel spins gain 251 meV per Pu on leaving the crystal's symmetry, under which the electrons share a degenerate level's orbitals equally. That comes from filling some of those orbitals rather than others, together with the distortion, and mostly from the filling if the atoms hardly move.", "Spin–orbit coupling, which the search of orders leaves out, splits an f shell's levels by itself, so the real crystal may gain nothing by distorting.", "A distortion to a lower symmetry strains the crystal by up to 0.8% and shifts atoms by up to 0.06 Å, which is averaged out in the structure that is given. Before that averaging, Pu has 9 F at 2.41 to 2.44 Å."]}}